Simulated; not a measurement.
{"formula": "ZrS2", "space_group": "P6_3mc", "property": "infrared spectrum", "method": {"name": "r²SCAN+rVV10, from the harmonic vibrations at Γ and the Born charges, with the response to a field in r²SCAN", "program": "dft", "known_error": "In our tests of r²SCAN on 200 measured infrared and Raman lines of 41 crystals, half of the frequencies were within 1.6% and nine in ten within 7%, soft ones worst, but no intensity was compared with a measurement."}, "notes": ["By symmetry, the optical modes are 3E2, seen in Raman spectra alone; 2A1 + 2E1, seen in both Raman and infrared spectra; and 3B1, seen in neither.", "Only a few kinds of bond are examined in naming a mode's motion, so it may also stretch others.", "The lines are at their harmonic, transverse frequencies. Stability away from Γ wasn't calculated. Intensities are areas, averaged over directions and for a mole of the formula as it's written. A relative one has the largest as 100, and is null where symmetry forbids the line. Brackets give the direction of the field that is absorbed. Only the main shares of the kinetic energy are given.", "The remaining notes are on the crystal's structure and ground state.", "The gap in r²SCAN+rVV10 is typically 20 to 30% too narrow, by our tests."], "values": {"infrared_active_lines": 4, "strongest_line_cm-1": 162, "its_intensity_km_per_mol": 2367, "total_intensity_km_per_mol": 2463, "highest_polar_longitudinal_frequency_cm-1": 349, "lines": [{"frequency_cm-1": 24, "symmetry": "E2", "relative_intensity": null, "raman_active": true, "kinetic_energy": "Zr 62%, S 38%"}, {"frequency_cm-1": 56, "symmetry": "B1", "relative_intensity": null, "raman_active": false, "kinetic_energy": "Zr 61%, S 39%"}, {"frequency_cm-1": 162, "symmetry": "E1 (⊥ c)", "relative_intensity": 100, "raman_active": true, "kinetic_energy": "S 59%, Zr 41%", "motion": "stretches Zr–S"}, {"frequency_cm-1": 164, "symmetry": "E2", "relative_intensity": null, "raman_active": true, "kinetic_energy": "S 62%, Zr 38%", "motion": "stretches Zr–S"}, {"frequency_cm-1": 253, "symmetry": "E2", "relative_intensity": null, "raman_active": true, "kinetic_energy": "S 100%"}, {"frequency_cm-1": 255, "symmetry": "E1 (⊥ c)", "relative_intensity": 0, "raman_active": true, "kinetic_energy": "S 100%"}, {"frequency_cm-1": 315, "symmetry": "B1", "relative_intensity": null, "raman_active": false, "kinetic_energy": "S 100%"}, {"frequency_cm-1": 322, "symmetry": "A1 (∥ c)", "relative_intensity": 0, "raman_active": true, "kinetic_energy": "S 99%"}, {"frequency_cm-1": 328, "symmetry": "A1 (∥ c)", "relative_intensity": 4, "raman_active": true, "kinetic_energy": "S 59%, Zr 41%", "motion": "stretches Zr–S"}, {"frequency_cm-1": 352, "symmetry": "B1", "relative_intensity": null, "raman_active": false, "kinetic_energy": "S 61%, Zr 39%", "motion": "stretches Zr–S"}]}, "structure": {"cell": {"a": 3.677, "c": 11.854}, "sites": [["Zr", "2b", "1/3", "2/3", 0], ["S", "2a", 0, 0, 0.1216], ["S", "2b", "1/3", "2/3", 0.3785]], "relaxed_in": "r²SCAN+rVV10", "starting_structure": "a calculated one from the Open Quantum Materials Database"}, "ground_state": {"method": "r²SCAN+rVV10", "program": "dft", "energy_above_hull_meV_per_atom": 0, "magnetic_order": "none"}, "notes_on_the_results": {"notes": ["The Born charges, as means over directions and each element's atoms, are 5.15 for Zr and −2.57 for S. A line's dipole needn't follow from the mean Born charges, since their principal values run from 1.93 to 6.76 for Zr and from −3.38 to −0.93 for S.", "The remaining notes are on the crystal's structure and ground state.", "The crystal's relaxation began in space group Cmc2_1 with 6 atoms in the primitive cell, and ended within 0.03 Å of the higher symmetry of space group P6_3mc."]}, "run_times": {"this_property": ["r²SCAN+rVV10 finite-difference Γ-point phonons with their ground state (6 atoms, 128 k-points): 17 s on 16 vCPUs (AMD EPYC).", "r²SCAN DFPT permittivity and Born charges with their ground state (6 atoms, 128 k-points, 500-point k-mesh for the density and further k-points of its own for the field's response): 36 s on 16 vCPUs (Intel Xeon).", "Together these used 14 vCPU-minutes."]}}